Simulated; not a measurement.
{"formula": "Na3CoO2", "space_group": "P4_2/mnm", "property": "orbital make-up of the electronic states", "method": {"name": "r²SCAN, with Löwdin's projections of the states", "program": "our DFT code", "known_error": "In our tests on 61 crystals, our DFT code and VASP agreed within 0.05 eV on a centre and 1 point on a share nine times in ten, but another choice of orbitals often changes a share by 10 to 60% of itself, and typically moves a centre by 0.1 eV, or by 0.3 for an early metal's d and 0.7 for a metal's p."}, "notes": ["Our DFT code projects the states on free atoms' orbitals, made orthogonal by Löwdin's method, and our own script averages over energy, so counts and shares are approximate.", "The remaining notes are on the crystal's structure and ground state.", "r²SCAN can choose the wrong magnetic order, or give one to a crystal that really has none.", "r²SCAN puts the magnetic metals Cr, Fe and Co too low in energy beside many of their compounds, so this crystal's energy above the hull may be too high."], "caution": "The crystal's structure or ground state is in some doubt; see the notes after the results.", "structure": {"cell": {"a": 9.319, "c": 4.62}, "sites": [["Na", "4f", 0.1409, 0.1409, 0], ["Na", "8i", 0.1577, 0.4729, 0], ["Co", "4g", 0.1781, 0.8219, 0], ["O", "8i", 0.0404, 0.6939, 0]], "relaxed_in": "r²SCAN", "starting_structure": "a calculated one from the Materials Project"}, "values": {"filled_shells": null, "shares_of_the_band_edges_percent": null}, "ground_state": {"method": "r²SCAN", "program": "our DFT code", "energy_above_hull_meV_per_atom": 2, "magnetic_order": "antiferromagnetic"}, "notes_on_the_results": {"notes": ["A run for this analysis departs from the ground state's: the gap between the same k-points is 1.12 eV in place of 1.33. So one of the two isn't converged, or they are in different states. For that reason its figures, which follow, don't count as the crystal's values. Filled states per atom, of the shells that this analysis covers, with their centre, and in brackets their mean energies around the 10% and the 90% mark: Co 3d, 7.5 electrons at −1.77 eV (−5.12 to −0.04); O 2p, 5.2 electrons at −3.82 eV (−5.37 to −2.20). Energies are from the valence-band top, and states are counted down to −12 eV. A shell may have gaps between its marks, and a little weight in a distant band can pull either one far out.", "A run for this analysis departs from the ground state's: the gap between the same k-points is 1.12 eV in place of 1.33. So one of the two isn't converged, or they are in different states. For that reason its figures, which follow, don't count as the crystal's values. States within 0.3 eV of the valence-band top: 95% Co 3d and 4% in other orbitals. The highest filled state itself is 97% Co 3d and 3% in other orbitals. States within 0.3 eV of the conduction-band bottom: 16% O 2p, 9% Co 3d and 75% in other orbitals. The lowest empty state itself is 19% O 2p, 4% Co 3d and 77% in other orbitals. The analysis covers only Co 3d and O 2p, so any other shell, such as the s of Na and Co, counts among the other orbitals, however large its part.", "The remaining notes are on the crystal's structure and ground state.", "Learned potentials relaxed some other structures of this formula and put them higher, and DFT didn't calculate them, so one may still be lower.", "Without a U, the gap in r²SCAN of a compound with moments on an open d shell can be several times too narrow."]}, "run_times": {"this_property": ["Our DFT code, r²SCAN single point with density of states, 2 runs (48 atoms, 8×8×8 k-mesh for the density of states, spin-polarised): 6.3 min (5×5×5 k-mesh) and 7.2 min (4×4×4 k-mesh) on 16 vCPUs (AMD EPYC)."]}}